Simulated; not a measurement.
{"formula": "LiCaSb", "space_group": "Pnma", "property": "lattice thermal conductivity", "of": {"temperature_K": 300}, "method": {"name": "the phonons' Boltzmann equation with three-phonon, four-phonon and isotope scattering, and wave-like tunnelling between branches, on forces from r²SCAN", "program": "The DFT code, phono3py 4.13 and FourPhonon 1.3, with our own scripts for the force constants", "known_error": "In our test of r²SCAN near 300 K on 44 crystals that are bonded in three dimensions, it lay typically 13% above single crystals' measured values and 50% above polycrystals', and one in ten was off by a factor of 2."}, "notes": ["The crystal is taken as perfectly ordered, and any mixing of its elements on one kind of site, as in a solid solution, would usually lower the conductivity, and greatly if their masses differ widely.", "The conductivity is a mean over directions, for the perfect lattice as it is at 0 K, whether or not that survives to this temperature.", "The force constants were fitted to the forces in 118 randomly displaced supercells, with Born charges found by perturbation theory with r²SCAN.", "The strongest bonds set the cubic forces' share, which says little of a loosely held atom.", "The carriers' medians are weighted by the heat that each mode carries, and that of the free path needn't be the product of the other two. These medians follow whichever modes still carry the heat, so more scattering can raise them.", "Branches are counted from the lowest at each wavevector.", "The phonons' mesh has 637 wavevectors, and a listed mode's share of the heat is that of all its equivalent wavevectors together. The modes nearest Γ also stand for the longer waves that the mesh misses, so their shares, and those of the lowest frequencies, depend on the mesh.", "Tunnelling between branches is in the conductivity, and is left out of the shares of the heat and of the medians.", "Wavevectors q are in the reciprocal axes of the conventional cell.", "The values leave out spin–orbit coupling.", "The remaining notes are on the crystal's structure and ground state.", "With spin–orbit coupling a gap in r²SCAN is usually too narrow, so it needn't be nearer the real one than the gap without."], "caution": "The crystal's structure or ground state is in some doubt; see the notes after the results.", "structure": {"cell": {"a": 7.657, "b": 4.626, "c": 8.321}, "sites": [["Li", "4c", 0.1507, 0.25, 0.0721], ["Ca", "4c", 0.0106, 0.25, 0.7023], ["Sb", "4c", 0.2685, 0.25, 0.4002]], "relaxed_in": "r²SCAN", "starting_structure": "a calculated one from the Materials Project"}, "values": {"conductivity_W_per_m_K": 3.8, "conductivity_by_axis_W_per_m_K": {"a": 4.2, "b": 4.3, "c": 2.9}, "isotopically_pure_conductivity_W_per_m_K": 3.8, "conductivity_in_100_nm_grains_W_per_m_K": 2.6, "conductivity_by_axis_within_one_100_nm_grain_W_per_m_K": {"a": 2.6, "b": 3.0, "c": 2.0}, "frequency_below_which_heat_is_carried_in_100_nm_grains_cm-1": {"50%": 64, "90%": 111}, "percent_of_heat_by_the_lowest_three_branches_in_100_nm_grains": 60, "lattice_thermal_diffusivity_mm2_per_s": 2.4, "isochoric_heat_capacity_MJ_per_m3_K": 1.55, "heat_carriers": {"median_free_path_nm": 30, "median_speed_km_per_s": 2.3, "median_lifetime_ps": 13, "percent_of_heat_capacity_that_carries_half_the_heat": 1.4}, "frequency_below_which_heat_is_carried_cm-1": {"50%": 52, "90%": 102}, "percent_of_heat_by_frequency_cm-1": {"0 to 40": 38, "40 to 60": 22, "60 to 80": 16, "80 to 100": 13, "100 to 120": 6, "120 to 140": 1, "over 140": 5}, "percent_of_heat_by_branch": {"1": 24, "2": 20, "3": 27, "4": 4, "5": 3, "6": 3, "7 to 36": 19}, "modes_that_carry_the_most_heat": [{"branch": 3, "at": "q = (1/7, 0, 0)", "equivalent_wavevectors": 2, "frequency_cm-1": 29, "speed_km_per_s": 4.5, "lifetime_ps": 120, "percent_of_heat": 5.8}, {"branch": 3, "at": "q = (0, 1/13, 0)", "equivalent_wavevectors": 2, "frequency_cm-1": 26, "speed_km_per_s": 4.6, "lifetime_ps": 65, "percent_of_heat": 2.8}, {"branch": 1, "at": "q = (1/7, 1/13, 0)", "equivalent_wavevectors": 4, "frequency_cm-1": 24, "speed_km_per_s": 2.7, "lifetime_ps": 91, "percent_of_heat": 2.6}, {"branch": 2, "at": "q = (1/7, 1/13, 1/7)", "equivalent_wavevectors": 8, "frequency_cm-1": 30, "speed_km_per_s": 2.8, "lifetime_ps": 47, "percent_of_heat": 2.5}, {"branch": 3, "at": "q = (0, 1/13, 1/7)", "equivalent_wavevectors": 4, "frequency_cm-1": 38, "speed_km_per_s": 4.6, "lifetime_ps": 25, "percent_of_heat": 2.0}, {"branch": 3, "at": "q = (1/7, 0, 1/7)", "equivalent_wavevectors": 4, "frequency_cm-1": 35, "speed_km_per_s": 3.9, "lifetime_ps": 32, "percent_of_heat": 1.9}, {"branch": 3, "at": "q = (1/7, 1/13, 1/7)", "equivalent_wavevectors": 8, "frequency_cm-1": 46, "speed_km_per_s": 4.2, "lifetime_ps": 15, "percent_of_heat": 1.8}, {"branch": 3, "at": "q = (0, 0, 1/7)", "equivalent_wavevectors": 2, "frequency_cm-1": 21, "speed_km_per_s": 3.6, "lifetime_ps": 60, "percent_of_heat": 1.6}], "heat_capacity_weighted_anharmonic_linewidth_percent_of_frequency": 1.7, "cubic_forces_at_classical_thermal_displacements_percent_of_harmonic": 19, "four_phonon_percent_of_heat_carrying_phonons_scattering": 8, "tunnelling_percent_of_conductivity": 3}, "ground_state": {"method": "r²SCAN", "program": "dft", "energy_above_hull_meV_per_atom": 0, "magnetic_order": "none"}, "notes_on_the_results": {"notes": ["The conductivity would be 9% higher without four-phonon scattering, and unchanged in the relaxation-time approximation.", "Our own correction for the longest sound waves, which phono3py's mesh samples poorly, gives 12% of the conductivity.", "The grains' walls are taken to scatter every phonon. The conductivity in grains includes 0.11 W/(m K) of tunnelling, which was calculated again with the walls' scattering added to the modes' widths. The values by axis within one grain include tunnelling.", "By the fitted force constants, the lowest optical mode at Γ is 67 cm⁻¹, moving the atoms mostly along c, with 83% of its kinetic energy on Sb and 14% on Ca; and the lowest mode of the waves that double the cell, at q = (0, 0, 1/2), is 48 cm⁻¹, moving the atoms mostly along a, with 73% of its kinetic energy on Sb and 24% on Ca. A mode can be low because its atoms are heavy, so these shares needn't show which atom is held most loosely.", "A separate calculation of its harmonic spectrum, by frozen waves, found no imaginary mode at its own wavevectors.", "The remaining notes are on the crystal's structure and ground state.", "Without spin–orbit coupling, a narrow gap in r²SCAN of a compound of Sb, Te, Hg or Tl can be too wide as well as too narrow."]}, "run_times": {"this_property": ["Drawing of randomly displaced supercells: 1 s on 4 vCPUs (Intel Xeon).", "r²SCAN single point, 28 runs: from 21 s (36 atoms, 2×2×2 k-mesh) to 29 s (48 atoms, 4 k-points) on 4 vCPUs (AMD EPYC), summing to 11 min.", "r²SCAN single point, 94 runs: from 10 s (48 atoms, 2×2×2 k-mesh) to 24 s (60 atoms, 8 k-points) on 16 vCPUs (AMD EPYC), summing to 24 min.", "r²SCAN DFPT permittivity and Born charges with their ground state (12 atoms, 90 k-points, 360-point k-mesh for the density and further k-points of its own for the field's response): 5 s on one H100 GPU.", "phono3py and FourPhonon, phonon Boltzmann transport with three-phonon scattering and randomly sampled four-phonon processes, after a fit of force constants to given forces (12 atoms, 637 three-phonon q-points): 5.7 min on 16 vCPUs (AMD EPYC).", "Together these used 8.7 vCPU-hours and 5 s of an H100."]}}